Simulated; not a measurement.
{"formula": "CaV2O(PO4)2", "space_group": "Pnma", "property": "band gap and magnetic moments under pressure", "method": {"name": "r²SCAN+U (U = 1 eV on V), from cells of slightly less and more volume with the shape and atoms relaxed, at 0 K", "program": "dft", "known_error": "In our tests of r²SCAN on nine mostly stiff crystals without moments, the gap's dE/d ln V was on average 1.0 eV from the measured one and its dE/dP 7 meV per GPa, though a soft crystal's error per GPa can be many times that, and those tests say nothing of a magnet's slopes."}, "notes": ["The remaining notes are on the crystal's structure and ground state.", "In our tests on oxides, the gap in r²SCAN with a U missed measured ones by 0.5 eV on average, and was about as often too wide as too narrow.", "r²SCAN+U can choose the wrong magnetic order, or give one to a crystal that really has none."], "caution": "Some of these results are doubtful; see the notes after them.", "structure": {"cell": {"a": 14.141, "b": 6.485, "c": 7.335}, "sites": [["Ca", "4c", 0.2192, 0.25, 0.1137], ["V", "4a", 0, 0, 0], ["V", "4c", 0.1189, 0.25, 0.6494], ["P", "4c", 0.3095, 0.25, 0.6143], ["P", "4c", 0.4314, 0.25, 0.1391], ["O", "4c", 0.0074, 0.25, 0.505], ["O", "4c", 0.0567, 0.25, 0.8775], ["O", "4c", 0.2357, 0.25, 0.4596], ["O", "4c", 0.2486, 0.25, 0.7883], ["O", "4c", 0.4816, 0.25, 0.3271], ["O", "8d", 0.1281, 0.5549, 0.1092], ["O", "8d", 0.1347, 0.5636, 0.6294]], "relaxed_in": "r²SCAN+U (U = 1 eV on V)", "starting_structure": "a measured one from the Crystallography Open Database"}, "values": {"gap_slope_with_pressure_meV_per_GPa": 6.9, "gap_slope_with_log_volume_eV": -0.62, "least_direct_gap_slope_with_log_volume_eV": -0.62, "log_moment_slope_with_log_volume": 0.08, "hydrostatic_bulk_modulus_GPa": 90.3}, "ground_state": {"method": "r²SCAN+U", "program": "dft", "energy_above_hull_meV_per_atom": 0, "band_gap_eV": 0.92, "magnetic_order": "ferromagnetic", "kind_of_order_is_decided_in_this_method": false}, "notes_on_the_results": {"notes": ["With 2% less and more volume (steps of 0.02 in ln V), and the shape and atoms relaxed, in the same magnetic order, the pressure changes by +1.85 and −1.76 GPa, which is a bulk modulus of 90.3 GPa. Each 1% of volume changes a by 0.15%, b by 0.20% and c by 0.66%.", "The r²SCAN+U gap changes by +12 meV when squeezed and by −12 meV when stretched, so dE/d ln V is −0.62 eV and dE/dP is 6.9 meV per GPa.", "The gap stays direct, so the least direct gap has nearly the same slope.", "The integral of the spin density's size, which is 0.31 μB per atom, changes by −0.14% when squeezed and by +0.17% when stretched, so d ln m/d ln V is 0.08. The net moment doesn't change.", "A slope of under 1 eV in the volume is within the method's error, so even its sign is unsure.", "The remaining notes are on the crystal's structure and ground state.", "The magnetic order is undecided, since the lowest states are too close to rank with confidence."]}, "run_times": {"this_property": ["r²SCAN+U relaxation in a fixed cell, 6 runs (56 atoms, 64 k-points, spin-polarised): from 86 s (2 steps) to 3.7 min (6 steps) on 16 vCPUs (AMD EPYC), summing to 15 min.", "r²SCAN+U single point with band energies, 3 runs (56 atoms, 64 k-points, spin-polarised): from 75 s (bands at 24 k-points) to 1.7 min (bands at 34 k-points) on 16 vCPUs (AMD EPYC), summing to 4.3 min.", "Together these used 5.2 vCPU-hours."]}}